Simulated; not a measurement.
{"formula": "Pd8Cu2Sn", "space_group": "C2/m", "property": "electric field gradients and quadrupole couplings", "method": {"name": "r²SCAN", "program": "our DFT code", "known_error": "In our tests on 74 crystals, 83 quadrupole couplings of various elements lay typically 10% from the measured ones, and within 25% four times in five, though small ones can be far off."}, "notes": ["The gradients are for atoms at rest. Vzz is the tensor's principal value of largest size. A coupling is the size of eQVzz/h, for the isotope's tabulated quadrupole moment Q (Stone, IAEA, INDC(NDS)-0833, 2021). A site's number counts its element's sites in the structure's order.", "Spin–orbit coupling is left out, which can move the gradients at and beside Sn. In our tests it moved some heavy elements' by next to nothing, and Bi's in Bi₂Se₃ by over half."], "caution": "Some of these results are doubtful; see the notes after them.", "structure": {"cell": {"a": 13.833, "b": 3.975, "c": 6.146, "beta": 106.32}, "sites": [["Pd", "4i", 0.0977, 0, 0.4622], ["Pd", "4i", 0.1829, 0, 0.9173], ["Pd", "4i", 0.3563, 0, 0.8004], ["Pd", "4i", 0.4527, 0, 0.2721], ["Cu", "4i", 0.2733, 0, 0.3617], ["Sn", "2a", 0, 0, 0]], "relaxed_in": "r²SCAN", "starting_structure": "a calculated one from the Alexandria database"}, "values": {"sites": {"Pd1": {"Vzz_1e21_V_per_m2": 2.54, "asymmetry": 0.49, "isotope": "105Pd", "quadrupole_coupling_size_MHz": 40.5, "highest_NQR_line_MHz": 11.7}, "Pd2": {"Vzz_1e21_V_per_m2": 2.18, "asymmetry": 0.25, "isotope": "105Pd", "quadrupole_coupling_size_MHz": 34.7, "highest_NQR_line_MHz": 10.3}, "Pd3": {"Vzz_1e21_V_per_m2": -4.51, "asymmetry": 0.33, "isotope": "105Pd", "quadrupole_coupling_size_MHz": 71.9, "highest_NQR_line_MHz": 21.1}, "Pd4": {"Vzz_1e21_V_per_m2": -3.68, "asymmetry": 0.08, "isotope": "105Pd", "quadrupole_coupling_size_MHz": 58.8, "highest_NQR_line_MHz": 17.6}, "Cu": {"Vzz_1e21_V_per_m2": -0.77, "asymmetry": 0.28, "Vzz_axis": "at 43° to its shortest bond (to Pd)", "isotope": "63Cu", "quadrupole_coupling_size_MHz": 4.07, "highest_NQR_line_MHz": 2.06}, "Sn": {"Vzz_1e21_V_per_m2": 4.06, "asymmetry": 0.72}}}, "ground_state": {"method": "r²SCAN", "program": "our DFT code", "energy_above_hull_meV_per_atom": 13, "magnetic_order": "none"}, "notes_on_the_results": {"notes": ["By Löwdin's projections, Cu's d orbitals hold 9.78 electrons, and dxy + dx²−y² − (dxz + dyz)/2 − dz² is 0.00, with z along the axis of Vzz. These counts move charge from anions to cations, so they compare only between sites with like neighbours, and to about 0.03 electron. A positive imbalance makes Vzz more positive, but uneven p orbitals, which aren't counted, often outweigh it.", "The gradient at Pd1, Pd2, Pd3 and Pd4 is what is left of large parts that cancel. In our repeats of gradients over 0.3 × 10²¹ V/m² that passed our other checks, our DFT code's and VASP's sizes differed by over a quarter at 3 of 36 sites of Pd and 12 of 55 of Pt.", "At Pd1, Pd2, Pd3, Pd4 and Sn, a coarser mesh of k-points may change the gradient by up to a quarter, or by 0.04 × 10²¹ V/m² where it is small."]}, "run_times": {"this_property": ["Our DFT code, r²SCAN single point with electric field gradients, 2 runs (11 atoms): 21 s (600 k-points) and 43 s (1,280 k-points) on 16 vCPUs (AMD EPYC).", "Our DFT code, r²SCAN single point (11 atoms, 600 k-points): 27 s on 16 vCPUs (AMD EPYC).", "Together these used 24 vCPU-minutes."]}}